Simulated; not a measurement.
{"formula": "Ba4Bi2S", "space_group": "I4/mmm", "property": "refractive index and optical absorption", "method": {"name": "r²SCAN with spin–orbit coupling, by independent particles, with the shift that would give HSE06's gap without the coupling, and without excitons, local fields or phonons", "program": "dft", "known_error": "In our tests it missed 15 measured gaps of compounds of Tl, Pb or Bi by 0.4 eV on average, mostly too low, and eight refractive indices were 4% too high."}, "notes": ["Each transition is smeared by 0.1 eV, which limits how well an onset is placed.", "The remaining notes are on the crystal's structure and ground state.", "The ground state's two gaps alone don't show whether spin–orbit coupling has inverted the bands.", "Without spin–orbit coupling, the gap in r²SCAN+rVV10 of a compound of Pb, Bi or Po can be far wider than the real one, as it is in PbTe and Bi₂Te₃.", "With spin–orbit coupling a gap in r²SCAN+rVV10 is usually too narrow, unless the bands are inverted, so it needn't be nearer the real one than the gap without."], "values": {"refractive_index_at_long_wavelengths": 3.25, "electronic_permittivity": 10.5, "refractive_index_at_589_nm": 3.32, "refractive_index_at_589_nm_by_polarisation": {"across c": 3.24, "along c": 3.5}, "birefringence_at_long_wavelengths": 0.264, "birefringence_at_589_nm": 0.262, "abbe_number": null, "onset_of_direct_absorption_at_1_per_μm_eV": 0.71, "onset_above_band_gap_eV": 0.12, "onset_of_direct_absorption_at_10_per_μm_eV": 1.22, "direct_absorption_at_589_nm_per_μm": 30, "efficiency_of_an_ideal_solar_cell_0.5_μm_thick_by_direct_absorption_percent": 17.7}, "structure": {"cell": {"a": 5.806, "c": 18.372}, "sites": [["Ba", "4c", 0, 0.5, 0], ["Ba", "4e", 0, 0, 0.1773], ["Bi", "4e", 0, 0, 0.3672], ["S", "2a", 0, 0, 0]], "relaxed_in": "r²SCAN+rVV10", "starting_structure": "a calculated one from the Open Quantum Materials Database"}, "ground_state": {"method": "r²SCAN+rVV10", "program": "dft", "energy_above_hull_meV_per_atom": 96, "magnetic_order": "none"}, "notes_on_the_results": {"notes": ["Every transition is moved up by 0.08 eV, which without the coupling would make the least direct gap 1.00 eV, as in HSE06. The coupling narrows r²SCAN's least direct gap by 0.41 eV, to 0.51 eV, which the shift makes 0.59 eV. The band gap is taken as 0.59 eV too, since the change in r²SCAN's would leave the one in HSE06 at 0.61 eV, above that direct gap.", "Some polarisation reaches 1 per μm at 0.70 eV, and at 0.78 eV all of them do, a spread of 0.09 eV. By axis, it is first reached at 0.70 eV across c and 0.78 eV along c.", "Up to 8 eV, the mean ε₂, smoothed by 0.1 eV, has peaks of 9.2 at 2.2 eV, 9.4 at 2.9 eV and 3.0 at 7.4 eV.", "Light of 589 nm lies above the direct gap, so the index there is the real part of a complex one, which we haven't tested and which can change fast with the wavelength. The mean index doesn't rise from 656 nm to 486, where it is 3.24 and 2.76, so it has no Abbe number.", "Sunlight (AM1.5G) offers 62.6 mA/cm² above the band gap of 0.59 eV, of which a film 500 nm thick on a mirror, with no reflection at its front, absorbs 59.6. With only the radiative loss of a perfect absorber with that gap, a film's efficiency would be 17.7%.", "Without the coupling, by the same functional and shift, absorption would reach 1 per μm at 1.14 eV, which is 0.14 eV above its band gap of 1.00 eV; at 589 nm the absorption would be 30 per μm and the index 3.35; a film's efficiency would be 28.3%."]}, "run_times": {"this_property": ["r²SCAN single point, 2 runs (7 atoms): 7 s (32 k-points) and 9 s (147 k-points) on 4 vCPUs (AMD EPYC).", "r²SCAN single point with band energies, 3 runs (7 atoms, 72 k-points): from 7 s (bands at 6 k-points) to 17 s (bands at 58 k-points) on 4 vCPUs (AMD EPYC), summing to 34 s.", "HSE06 single point with band energies (7 atoms, 75 k-points, bands at 4 k-points): 21 s on 16 vCPUs (AMD EPYC).", "r²SCAN+SOC single point with band energies (7 atoms, 75 k-points, with a search for the band edges over many further k-points): 10 s on 16 vCPUs (AMD EPYC).", "r²SCAN+SOC ground state and band symmetries (7 atoms, 6×6×6 k-mesh): 53 s on 16 vCPUs (AMD EPYC).", "r²SCAN+SOC single point with independent-particle optics (7 atoms, 147 k-points, 3,969-point k-mesh for the optics, 220 bands): 5.1 min on 16 vCPUs (AMD EPYC).", "r²SCAN single point with independent-particle optics (7 atoms, 147 k-points, 3,969-point k-mesh for the optics, 110 bands): 50 s on 16 vCPUs (AMD EPYC).", "r²SCAN single point with independent-particle optics (7 atoms, 100 k-points, 50-point k-mesh for the optics, 110 bands, k·p interpolation between the k-points): 40 s on 4 vCPUs (AMD EPYC).", "Together these used 2.1 vCPU-hours."]}}